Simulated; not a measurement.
{"formula": "Co2RhGa4", "space_group": "I4/mmm", "property": "altermagnetism and spin splitting", "method": {"name": "r²SCAN", "program": "The DFT code and BoltzTraP2 26.3.1", "known_error": "Its classing of a given order agreed with a second analysis for all 137 antiferromagnets in our tests, and r²SCAN overstated the largest splitting by 40% in the one metal that we set against photoemission (Yang et al., arXiv:2405.12575)."}, "notes": ["The remaining notes are on the crystal's structure and ground state.", "r²SCAN puts the magnetic metals Cr, Fe and Co too low in energy beside many of their compounds, so one that has been made can seem unstable, most of all where that element is among its competing phases.", "r²SCAN can give a metal moments that are too large, or that the real one lacks, and can choose the wrong order."], "values": {"is_altermagnet": true, "largest_spin_moment_within_a_sphere_μB": 1.07, "wave_type": "d", "mean_splitting_in_the_top_1_eV_of_filled_states_eV": 0.121, "mean_splitting_in_the_bottom_1_eV_of_empty_states_eV": 0.11, "largest_splitting_in_those_filled_states_eV": 0.734, "largest_spin_polarisation_of_a_current_percent": 25, "is_clearly_below_other_sorts_of_order": false, "best_other_order_less_best_altermagnet_meV_per_magnetic_atom": null}, "structure": {"cell": {"a": 5.849, "c": 5.654}, "sites": [["Co", "4c", 0, 0.5, 0], ["Rh", "2a", 0, 0, 0], ["Ga", "8f", 0.25, 0.25, 0.25]], "relaxed_in": "r²SCAN", "starting_structure": "a calculated one from the Alexandria database"}, "ground_state": {"method": "r²SCAN", "program": "dft", "energy_above_hull_meV_per_atom": 64, "magnetic_order": "antiferromagnetic"}, "notes_on_the_results": {"notes": ["In the calculated order, spins are opposed in all of the Co–Co pairs at 2.83 Å. The real crystal's pattern can be another.", "It is an altermagnet, of d-wave type. No translation or inversion takes one spin's atoms to the other's, but a fourfold rotation does. So the two spins' bands are split, with a sign that changes across two surfaces through Γ. Of the orders that were searched, the best that isn't an altermagnet came out no higher than it. That compares the best order of each sort on the structure and k-points of the search's rougher runs, and so leaves out what each gains by relaxing. An order that alternates from cell to cell is no altermagnet. For each of the 3 distinct ways to double the cell, the one that is most like this order was also run, with no atom moved from this order's own relaxed structure. The lowest of those, which alternates across the (100) planes, lies 32 meV per Co higher.", "The splittings leave out spin–orbit coupling, and are between each band and the same band of the other spin at its k-point. A mean splitting is over a mesh of 1,009 k-points that is skewed to keep off the planes where symmetry allows no splitting. The largest splitting found in the top 1 eV of the filled states is 0.73 eV, between −0.99 and −0.26 eV from the Fermi level, at a point near k = (0.5, 0.02, 0.41). Bands are paired in order of energy, which understates a splitting where they cross. By BoltzTraP2, at 300 K and with one relaxation time for both spins, a current is polarised by up to 25%, one way along [0 1 0] and the other way along [1 0 0]. Here k is in the reciprocal axes of the conventional cell."]}, "run_times": {"this_property": ["r²SCAN single point with band energies (7 atoms, 864 k-points, bands at 504 k-points, spin-polarised): 20 s on 16 vCPUs (AMD EPYC).", "BoltzTraP2, band interpolation and Boltzmann transport for one spin (7 atoms, 5 bands, 343 irreducible k-points): 4 s on 16 vCPUs (AMD EPYC).", "r²SCAN single point, 3 runs (spin-polarised): from 19 s (7 atoms, 8×8×8 k-mesh) to 46 s (14 atoms, 256 k-points) on 4 vCPUs, summing to 1.8 min.", "r²SCAN single point, 4 runs (14 atoms, 256 k-points, spin-polarised): 16 to 30 s each on 16 vCPUs (AMD EPYC), summing to 89 s.", "Together these used 37 vCPU-minutes."]}}